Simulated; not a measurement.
{"formula": "La2SiO4(CN2)", "space_group": "P2_1/c", "property": "phonon spectrum", "method": {"name": "harmonic phonons by finite displacements in r²SCAN", "program": "The DFT code for the forces and phonopy 4.13 for the interpolation, with our own scripts for the force constants and sums", "known_error": "In our tests of r²SCAN on insulators without moments, the highest optical frequency at Γ, without any longitudinal shift, was typically 1.3% from the measured one (91 crystals) and the entropy at 298 K 1.2% (62), with nine in ten within about 6 and 4%, but one soft polar mode was 30% too low."}, "notes": ["The force constants are from frozen waves at 8 distinct wavevectors, on a superlattice that is at least 13 Å across.", "The LO–TO splitting is from Born charges and ε∞ found by perturbation theory with r²SCAN.", "The optical frequencies at Γ are without the shift of the longitudinal modes.", "The sums over the modes are given whether or not the crystal survives to each temperature, and leave out anharmonicity and thermal expansion.", "An instability between the calculated wavevectors could be missed, as could a weak one to a uniform strain.", "The Debye temperature is that of a Debye spectrum with the same mean frequency, and can lie far from the usual one, which rests on the sound waves.", "The dispersion's lines are in the reciprocal axes of the conventional cell, and run from Γ up to the wave that doubles the primitive cell. A point with * is interpolated, which is least sure for the lowest branches, and can make a real mode imaginary. At ζ = 0 the longitudinal modes have their shift for that direction. Only the lowest and the highest modes are listed, and … stands for the rest.", "Wavevectors q are in the reciprocal axes of the conventional cell.", "The remaining notes are on the crystal's structure and ground state.", "The gap in r²SCAN is typically 20 to 30% too narrow, by our tests."], "structure": {"cell": {"a": 6.521, "b": 12.83, "c": 6.663, "beta": 105.29}, "sites": [["La", "4e", 0.0296, 0.1455, 0.3288], ["La", "4e", 0.4128, 0.5987, 0.7188], ["Si", "4e", 0.0919, 0.0994, 0.811], ["C", "4e", 0.4736, 0.6524, 0.2337], ["O", "4e", 0.0246, 0.6656, 0.5425], ["O", "4e", 0.1062, 0.5517, 0.8704], ["O", "4e", 0.222, 0.18, 0.7022], ["O", "4e", 0.2536, 0.007, 0.9122], ["N", "4e", 0.3708, 0.7048, 0.3266], ["N", "4e", 0.4261, 0.0982, 0.3593]], "relaxed_in": "r²SCAN", "starting_structure": "a calculated one from the Materials Project"}, "values": {"has_imaginary_modes": false, "highest_frequency_cm-1": 2098, "optical_frequencies_at_gamma_cm-1": [44, 55, 64, 65, 71, 78, 85, 86, 98, 101, 104, 104, 113, 115, 116, 119, 125, 131, 132, 136, 138, 138, 151, 151, 160, 165, 167, 168, 178, 179, 184, 188, 190, 192, 205, 207, 211, 211, 214, 225, 227, 227, 228, 237, 239, 241, 242, 244, 248, 254, 258, 262, 263, 266, 268, 270, 282, 287, 297, 302, 303, 316, 321, 324, 327, 357, 375, 386, 426, 427, 433, 435, 448, 483, 491, 499, 499, 501, 506, 517, 524, 541, 542, 546, 562, 669, 669, 672, 672, 681, 682, 684, 687, 850, 851, 852, 852, 885, 889, 893, 898, 924, 926, 928, 934, 976, 976, 980, 1003, 1300, 1301, 1301, 1302, 2034, 2035, 2042, 2068], "highest_longitudinal_frequency_at_gamma_cm-1": 2098, "frequencies_at_zone_boundary_cm-1": {"q = (0, 1/2, 0)": [30, 30, 37, 37, 64, 64, 74, 74, 83, 83, 90, 90, 98, 98, 106, 106, 111, 111, 121, 121, 133, 133, 134, 134, 151, 151, 155, 155, 169, 169, 175, 175, 186, 186, 190, 190, 203, 203, 208, 208, 211, 211, 226, 226, 235, 235, 242, 242, 244, 244, 251, 251, 255, 255, 265, 265, 278, 278, 279, 279, 291, 291, 315, 315, 321, 321, 330, 330, 360, 360, 413, 413, 428, 428, 441, 441, 492, 492, 495, 495, 511, 511, 520, 520, 543, 543, 558, 558, 669, 669, 672, 672, 683, 683, 687, 687, 851, 851, 852, 852, 890, 890, 896, 896, 925, 925, 935, 935, 978, 978, 1003, 1003, 1300, 1300, 1302, 1302, 2038, 2038, 2065, 2065], "q = (1/2, 0, 0)": [52, 59, 60, 66, 80, 81, 84, 90, 92, 92, 95, 100, 103, 107, 117, 118, 120, 124, 127, 127, 132, 133, 146, 148, 156, 159, 161, 170, 171, 175, 183, 183, 184, 185, 191, 191, 196, 199, 200, 212, 215, 217, 219, 221, 234, 236, 239, 240, 242, 245, 246, 246, 263, 268, 270, 273, 275, 277, 283, 284, 288, 293, 300, 306, 316, 323, 334, 341, 363, 367, 381, 383, 400, 410, 422, 442, 480, 489, 501, 501, 502, 506, 512, 527, 553, 561, 561, 573, 670, 671, 674, 675, 682, 683, 685, 686, 852, 852, 852, 853, 888, 891, 893, 896, 928, 934, 936, 938, 962, 972, 997, 1020, 1300, 1301, 1301, 1301, 2050, 2055, 2071, 2074], "q = (0, 0, 1/2)": [56, 56, 62, 62, 76, 76, 88, 88, 93, 93, 102, 102, 107, 107, 112, 112, 115, 115, 125, 125, 137, 137, 141, 141, 152, 152, 166, 166, 168, 168, 176, 176, 183, 183, 197, 197, 200, 200, 212, 212, 213, 213, 229, 229, 234, 234, 241, 241, 243, 243, 253, 253, 255, 255, 260, 260, 268, 268, 278, 278, 287, 287, 302, 302, 326, 326, 330, 330, 357, 357, 388, 388, 425, 425, 437, 437, 488, 488, 496, 496, 519, 519, 520, 520, 544, 544, 558, 558, 671, 671, 672, 672, 682, 682, 685, 685, 849, 849, 855, 855, 886, 886, 912, 912, 939, 939, 940, 940, 977, 977, 982, 982, 1301, 1301, 1301, 1301, 2037, 2037, 2069, 2069], "q = (1/2, 1/2, 0)": [61, 61, 71, 71, 78, 78, 82, 82, 89, 89, 96, 96, 106, 106, 121, 121, 124, 124, 127, 127, 135, 135, 142, 142, 158, 158, 166, 166, 171, 171, 183, 183, 190, 190, 192, 192, 194, 194, 207, 207, 213, 213, 220, 220, 231, 231, 240, 240, 246, 246, 247, 247, 263, 263, 266, 266, 278, 278, 287, 287, 290, 290, 307, 307, 325, 325, 333, 333, 361, 361, 390, 390, 404, 404, 425, 425, 488, 488, 496, 496, 509, 509, 519, 519, 556, 556, 568, 568, 670, 670, 675, 675, 684, 684, 684, 684, 852, 852, 852, 852, 890, 890, 894, 894, 929, 929, 937, 937, 968, 968, 1008, 1008, 1300, 1300, 1301, 1301, 2061, 2061, 2065, 2065], "q = (1/2, 1/2, 1/2)": [66, 66, 80, 80, 83, 83, 90, 90, 93, 93, 100, 100, 106, 106, 115, 115, 133, 133, 136, 136, 141, 141, 145, 145, 160, 160, 168, 168, 173, 173, 179, 179, 194, 194, 196, 196, 203, 203, 204, 204, 220, 220, 222, 222, 233, 233, 234, 234, 253, 253, 255, 255, 266, 266, 269, 269, 274, 274, 289, 289, 291, 291, 298, 298, 321, 321, 337, 337, 367, 367, 368, 368, 391, 391, 410, 410, 488, 488, 492, 492, 512, 512, 520, 520, 558, 558, 564, 564, 672, 672, 672, 672, 683, 683, 685, 685, 849, 849, 856, 856, 887, 887, 908, 908, 931, 931, 942, 942, 966, 966, 996, 996, 1301, 1301, 1301, 1301, 2056, 2056, 2087, 2087], "q = (0, 1/2, 1/2)": [66, 66, 72, 72, 75, 75, 82, 82, 90, 90, 93, 93, 107, 107, 115, 115, 122, 122, 125, 125, 137, 137, 146, 146, 147, 147, 162, 162, 169, 169, 174, 174, 184, 184, 190, 190, 200, 200, 214, 214, 215, 215, 228, 228, 239, 239, 244, 244, 246, 246, 249, 249, 252, 252, 261, 261, 269, 269, 277, 277, 294, 294, 303, 303, 321, 321, 326, 326, 368, 368, 380, 380, 427, 427, 435, 435, 488, 488, 496, 496, 519, 519, 520, 520, 547, 547, 556, 556, 671, 671, 672, 672, 682, 682, 684, 684, 849, 849, 855, 855, 887, 887, 910, 910, 936, 936, 941, 941, 978, 978, 982, 982, 1301, 1301, 1301, 1301, 2038, 2038, 2069, 2069], "q = (1/2, 0, 1/2)": [68, 68, 77, 77, 84, 84, 89, 89, 98, 98, 102, 102, 104, 104, 113, 113, 125, 125, 134, 134, 140, 140, 151, 151, 160, 160, 165, 165, 173, 173, 180, 180, 191, 191, 198, 198, 202, 202, 207, 207, 223, 223, 229, 229, 232, 232, 238, 238, 244, 244, 250, 250, 264, 264, 271, 271, 275, 275, 280, 280, 302, 302, 305, 305, 313, 313, 336, 336, 358, 358, 375, 375, 391, 391, 412, 412, 487, 487, 497, 497, 507, 507, 522, 522, 556, 556, 566, 566, 672, 672, 672, 672, 682, 682, 685, 685, 849, 849, 856, 856, 887, 887, 909, 909, 929, 929, 944, 944, 966, 966, 996, 996, 1301, 1301, 1301, 1301, 2055, 2055, 2089, 2089]}, "dispersion_cm-1": {"(ζ, 0, 0)": {"ζ = 0": [0, 0, 0, 44, 55, 65, 65, 71, 78, 85, 86, 100, 101, 104, 104, 113, 115, "…", 1302, 2034, 2035, 2068, 2071], "ζ = 1/4*": [29, 36, 57, 59, 72, 72, 82, 84, 85, 88, 91, 94, 100, 102, 105, "…", 1302, 2042, 2045, 2071, 2071], "ζ = 1/2": [52, 59, 60, 66, 80, 81, 84, 90, 92, 92, 95, 100, 103, 107, 117, "…", 1301, 2050, 2055, 2071, 2074]}, "(0, ζ, 0)": {"ζ = 0": [0, 0, 0, 45, 55, 65, 65, 71, 78, 86, 90, 98, 101, 104, 104, 115, 115, "…", 1302, 2035, 2042, 2062, 2068], "ζ = 1/4*": [16, 19, 38, 40, 52, 61, 65, 79, 81, 85, 91, 96, 98, 104, 106, "…", 1302, 2036, 2041, 2063, 2067], "ζ = 1/2": [30, 30, 37, 37, 64, 64, 74, 74, 83, 83, 90, 90, 98, 98, 106, 106, 111, 111, 121, 121, 133, 133, 134, 134, 151, 151, 155, 155, 169, 169, "…", 1003, 1003, 1300, 1300, 1302, 1302, 2038, 2038, 2065, 2065]}, "(0, 0, ζ)": {"ζ = 0": [0, 0, 0, 44, 55, 65, 65, 71, 78, 85, 86, 98, 101, 104, 104, 113, 115, "…", 1302, 2034, 2035, 2059, 2068], "ζ = 1/4*": [32, 35, 57, 65, 71, 72, 80, 81, 84, 85, 94, 97, 102, 108, 109, "…", 1301, 2035, 2035, 2064, 2069], "ζ = 1/2": [56, 56, 62, 62, 76, 76, 88, 88, 93, 93, 102, 102, 107, 107, 112, 112, 115, 115, 125, 125, 137, 137, 141, 141, 152, 152, 166, 166, 168, 168, "…", 982, 982, 1301, 1301, 1301, 1301, 2037, 2037, 2069, 2069]}}, "density_of_states": {"bin_width_cm-1": 200, "percent_of_modes": [31, 29, 13, 7, 13, 1, 3, 0, 0, 0, 3]}, "mean_frequency_cm-1": 465, "mean_frequency_by_element_cm-1": {"La": 127, "Si": 599, "C": 864, "O": 453, "N": 560}, "debye_temperature_of_the_mean_frequency_K": 892, "widest_gap_cm-1": 730, "branch_groups": [{"branches": 68, "range_cm-1": [0, 343], "kinetic_energy_percent": {"La": 35, "O": 31, "N": 23}}, {"branches": 8, "range_cm-1": [354, 448], "kinetic_energy_percent": {"O": 89}}, {"branches": 8, "range_cm-1": [479, 528], "kinetic_energy_percent": {"O": 79, "Si": 19}}, {"branches": 4, "range_cm-1": [541, 573], "kinetic_energy_percent": {"O": 78, "Si": 20}}, {"branches": 8, "range_cm-1": [669, 687], "kinetic_energy_percent": {"C": 67, "N": 33}}, {"branches": 4, "range_cm-1": [849, 856], "kinetic_energy_percent": {"O": 97}}, {"branches": 8, "range_cm-1": [884, 954], "kinetic_energy_percent": {"O": 57, "Si": 43}}, {"branches": 4, "range_cm-1": [962, 1025], "kinetic_energy_percent": {"O": 55, "Si": 44}}, {"branches": 4, "range_cm-1": [1299, 1304], "kinetic_energy_percent": {"N": 100}}, {"branches": 4, "range_cm-1": [2034, 2098], "kinetic_energy_percent": {"C": 71, "N": 29}}], "zero_point_energy_meV_per_atom": 86.5, "vibrational_free_energy_meV_per_atom": {"50 K": 86, "100 K": 84, "200 K": 75, "298 K": 58, "600 K": -27, "1000 K": -191}, "vibrational_entropy_J_per_K_mol_atoms": {"50 K": 1.5, "100 K": 5.5, "200 K": 13.3, "298 K": 19.6, "600 K": 33.4, "1000 K": 45.0}, "isochoric_heat_capacity_J_per_K_mol_atoms": {"50 K": 3.3, "100 K": 8.3, "200 K": 14.2, "298 K": 17.4, "600 K": 21.7, "1000 K": 23.5}, "isochoric_specific_heat_at_298_K_J_per_g_K": 0.425, "mean_on_site_force_constant_N_per_m": {"La": 168, "Si": 768, "C": 869, "O": 265, "N": 481}, "rms_displacement_along_one_axis_at_298_K_Å": {"La": 0.077, "Si": 0.071, "C": 0.087, "O": 0.099, "N": 0.098}, "rms_displacement_along_one_axis_at_0_K_Å": {"La": 0.034, "Si": 0.041, "C": 0.057, "O": 0.06, "N": 0.063}, "rms_displacement_by_axis_at_298_K_Å": {"La": {"a": 0.076, "b": 0.078, "c": 0.078}, "Si": {"a": 0.07, "b": 0.069, "c": 0.073}, "C": {"a": 0.081, "b": 0.082, "c": 0.095}, "O": {"a": 0.1, "b": 0.101, "c": 0.098}, "N": {"a": 0.091, "b": 0.092, "c": 0.107}}}, "ground_state": {"method": "r²SCAN", "program": "dft", "energy_above_hull_meV_per_atom": 0, "magnetic_order": "none"}, "notes_on_the_results": {"notes": ["The zone's boundary is listed only where a wave doubles the cell. The softest mode there has 68% of its kinetic energy on La and 16% on O, and moves the atoms mostly along c."]}, "run_times": {"this_property": ["r²SCAN single point, 273 runs: from 21 s (40 atoms, 32 k-points) to 1.9 min (80 atoms, 16 k-points) on 16 vCPUs, summing to 3.8 h.", "r²SCAN DFPT permittivity and Born charges with their ground state (40 atoms, 18 k-points, further k-points of its own for the field's response): 46 s on 16 vCPUs (AMD EPYC).", "phonopy, phonon spectrum and thermal properties from given force constants (40 atoms): 37 s on 4 vCPUs (Intel Xeon).", "phonopy, phonon density of states from given force constants (40 atoms): 10 s on 4 vCPUs (Intel Xeon).", "phonopy, phonon dispersion from given force constants (40 atoms): 2 s on 4 vCPUs (Intel Xeon).", "Together these used 61 vCPU-hours."]}}